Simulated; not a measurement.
{"formula": "Mn2HfTaO8", "space_group": "Cmmm", "property": "plasma frequency and Fermi velocity", "method": {"name": "r²SCAN+U (U = 1.7 eV on Mn)", "program": "The DFT code and BoltzTraP2 26.3.1", "known_error": "In our tests on 28 metals, its plasma frequencies missed the measured ones by 13% in the median and were mostly too high, most of all in the magnets Fe and FeSn, at 1.7 and 2.6 times the measured."}, "notes": ["BoltzTraP2 interpolated the bands from 360 irreducible k-points. The sums over the Fermi surface are at 300 K, without spin–orbit coupling. The plasma frequency is Drude's, unscreened. All electrons are taken to have one mean free path λ, which isn't calculated. Correlations that make electrons heavier are left out.", "These figures depend on the U, and this method can leave a real Mott insulator metallic.", "These are the figures of the magnetic order that is given, and can change much with that order.", "The remaining notes are on the crystal's structure and ground state.", "r²SCAN+U can choose the wrong magnetic order, or give one to a crystal that really has none."], "caution": "Some of these results are doubtful; see the notes after them.", "structure": {"cell": {"a": 6.535, "b": 6.656, "c": 6.093}, "sites": [["Mn", "4k", 0, 0, 0.2502], ["Hf", "2b", 0.5, 0, 0], ["Ta", "2c", 0.5, 0, 0.5], ["O", "4g", 0.1827, 0, 0], ["O", "4h", 0.1909, 0, 0.5], ["O", "8n", 0, 0.3025, 0.26]], "relaxed_in": "r²SCAN+U (U = 1.7 eV on Mn)", "starting_structure": "a calculated one from the Alexandria database"}, "values": {"plasma_frequency_eV": 2.24, "rms_fermi_velocity_1e5_m_per_s": 3.83, "resistivity_times_mean_free_path_1e-16_ohm_m2": 37.8, "lowest_plasma_frequency_eV": 0.35, "highest_plasma_frequency_eV": 3.81, "resistivity_times_mean_free_path_along_best_axis_1e-16_ohm_m2": 13.1, "resistivity_times_mean_free_path_along_worst_axis_1e-16_ohm_m2": null}, "ground_state": {"method": "r²SCAN+U", "program": "dft", "energy_above_hull_meV_per_atom": 71, "magnetic_order": "antiferromagnetic"}, "notes_on_the_results": {"notes": ["The plasma frequency is 3.81 eV along b, 0.66 along c and 0.35 along a, with a root mean square of 2.24. On their own k-mesh, these sums have 0.14 states per eV and atom at the Fermi level.", "The resistivity times λ is 13.1 × 10⁻¹⁶ Ω m² along b, 428 along c and 1400 along a, with a harmonic mean of 37.8. A product of over 999 isn't given as a value, since it is only rough, and the k-mesh's noise can make it far too low.", "Its free electrons move almost only along one direction. Such a metal often opens a gap by a Peierls distortion, which needs a larger cell or less symmetry than the relaxation allows.", "The remaining notes are on the crystal's structure and ground state.", "The ground state's Fermi level lies about 0.7 eV above a gap of about 0.5 eV, with 2 electrons between them for every 24 atoms.", "The crystal comes out as a metal with its U, which suits insulators: a U favours moments, and an order of charges or orbitals that would open a gap can be missed."]}, "run_times": {"this_property": ["r²SCAN+U single point with band energies, 5 runs (24 atoms, 320 k-points, spin-polarised): from 41 s (bands at 63 k-points) to 89 s (bands at 320 k-points) on 16 vCPUs (AMD EPYC), summing to 5.7 min.", "BoltzTraP2, band interpolation and Boltzmann transport, 3 runs (24 atoms, 4 bands): from 3 s (144 irreducible k-points) to 6 s (360 irreducible k-points) on 4 vCPUs (Intel Xeon), summing to 13 s.", "Together these used 92 vCPU-minutes."]}}